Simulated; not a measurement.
{"reaction": "Zr(NMe2)3(OSiH3) → Zr(NMe2)2(OSiH3) + NMe2", "what": "Loss of NMe2 from tris(dimethylamido)(siloxo)zirconium as a radical, in the gas", "ligands": {"NMe2": "dimethylamido", "OSiH3": "siloxo"}, "about": "Each species is calculated as one uncharged molecule in vacuum, in its lowest form found, whatever its form in a real solid, liquid or vapour. Molecules are chosen to fill series, and some have never been made.", "series": ["Loss of NMe2 from M(NMe2)3(OSiH3) as a radical, in the gas", "Loss of NMe2 from Zr(NMe2)3Z as a radical, in the gas"], "method": {"program": "The DFT code, in Gaussian basis sets, with all electrons and scalar relativity (X2C).", "structures": "Shapes, conformers and spins were searched with the learned potential OrbMol-v2. The lowest few of each spin were then relaxed in PBE0-D3(BJ), which also gave the harmonic vibrations. That used x2c-TZVPPall on C and H, and the energies' basis on other atoms.", "energies": "Single points on those structures, each with a search for lower electronic states, in x2c-TZVPPall (quadruple zeta from K on) with added diffuse functions, and with no counterpoise correction. Open shells are unrestricted, and so is a singlet where that lowers it. Each species has the spin that is lowest in ωB97M-V, which is the main method. ωB97M(2) is a double hybrid. Its second-order term can fail badly for a partly filled d shell, above all in the first row.", "CCSD(T)": "On restricted Hartree–Fock orbitals, in x2c-TZVPPall, plus MP2's change on going to x2c-QZVPPall with added diffuse functions. Hf to Hg instead have cc-pwCVTZ-PP and cc-pwCVQZ-PP, with core potentials. The valence is correlated, with any shells just under it, and the rest is frozen. It isn't extrapolated to a complete basis.", "thermal_terms": "An ideal gas at 1 bar, of rigid rotors with PBE0-D3(BJ)'s unscaled harmonic vibrations. The entropy of modes under about 100 cm⁻¹ is damped by Grimme's formula. Only one conformer counts, so entropies and free energies of floppy molecules are rough. All the methods share these terms, and the spin–orbit shift.", "charges_and_bond_orders": "Intrinsic charges and spin populations come from the DFT code's own form of intrinsic atomic orbitals, and bond orders are Wiberg–Mayer indices in similar orbitals.", "spin_orbit_coupling": "Its shift is that of self-consistent two-component PBE0, in a triple-zeta basis with spin–orbit core potentials on heavy atoms. A light degenerate radical has its first-order lowering instead, and a free F, Cl or Br atom has its hydride's shift plus that lowering (an atom's from the DFT code's built-in PBE atom)."}, "check_against_measurements": "This reaction counts as unchecked, as the check had too few cases like it. On 30 measured transition metals' bond enthalpies (nearly all to F, Cl or methyl, and none of them to Zr or Hf), ωB97M-V is off by a mean of 18 kJ/mol (4.8%), and passes the marks that were set beforehand.", "check_of_the_search": "Of 139 random reactions that were searched again, with 2.5 times the effort and other random starts, 0 of 263 species and 2 of 32 saddles came out over 4 kJ/mol lower. The largest fall in a barrier was 41 kJ/mol (13%). The reaction enthalpies moved by a mean of 0.1 kJ/mol (0.04%). That leaves out 1 whose repeat hadn't ended.", "products_less_reactants": {"enthalpy_at_298_K_kJ_per_mol": {"ωB97M-V": 368.6, "PBE0-D3(BJ)": 352.6, "r²SCAN-D4": 343.1, "ωB97M(2)": 372.1, "CCSD(T)": 372.5}, "agreement": "The 5 values agree on its sign. They span 29 kJ/mol, or 8% of ωB97M-V's.", "its_parts_kJ_per_mol": {"ωB97M-V electronic energy": 377.9, "spin–orbit shift": 0.0, "PBE0-D3(BJ) zero-point energy": -10.3, "heating to 298 K": 1.0}, "PBE0-D3(BJ)_entropy_at_298_K_J_per_mol_K": 194, "ωB97M-V_Gibbs_energy_at_1_bar_kJ_per_mol": {"298 K": 311, "500 K": 270, "700 K": 231}, "D3(BJ)_dispersion's_part_of_PBE0's_value_kJ_per_mol": 19.8}, "the_broken_bond_in_PBE0-D3(BJ)": {"ligand": "NMe2", "distances_Å": {"Zr–N": 2.036}, "bond_order": 0.98, "relaxed_force_constant_N_per_m": 290, "ligand's_intrinsic_charge_e": -0.32, "ligand's_Bader_charge_e": -0.57, "electronic_energy_to_part_the_unrelaxed_fragments_kJ_per_mol": 394, "their_relaxation_afterwards_kJ_per_mol": {"the rest": -31, "the ligand": -2}}, "ceilings_on_the_rate": {"method": "A rough ceiling, as no path was searched: the equilibrium constant, times the rate at which the two products would rejoin if every collision of hard spheres 5 Å across did so, and at most kT/h. A barrier to rejoining, a change of spin or the need to line up makes the real rate lower, perhaps by powers of ten. It's the forward rate alone, in the high-pressure limit, so a small molecule at a reactor's pressure can be far slower, and a surface far faster. The rates aren't checked against measurements, and an error of 10 kJ/mol changes one 8-fold at 300 °C. The methods share their entropies, whose error can be tenfold too, and isn't in the spread.", "200 °C": {"log10_of_the_rate_per_s": {"ωB97M-V": -20.6, "PBE0-D3(BJ)": -18.9, "r²SCAN-D4": -17.8, "ωB97M(2)": -21.0, "CCSD(T)": -21.1}, "spread_across_methods_in_powers_of_ten": 3.2, "in_ωB97M-V": {"set_by": "the products' parting", "ΔH_kJ_per_mol": 367, "log10_of_the_prefactor_of_exp(−ΔH/RT)_per_s": 19.9}}, "300 °C": {"log10_of_the_rate_per_s": {"ωB97M-V": -13.6, "PBE0-D3(BJ)": -12.1, "r²SCAN-D4": -11.2, "ωB97M(2)": -13.9, "CCSD(T)": -13.9}, "spread_across_methods_in_powers_of_ten": 2.7, "in_ωB97M-V": {"set_by": "the products' parting", "ΔH_kJ_per_mol": 366, "log10_of_the_prefactor_of_exp(−ΔH/RT)_per_s": 19.8}}, "400 °C": {"log10_of_the_rate_per_s": {"ωB97M-V": -8.6, "PBE0-D3(BJ)": -7.3, "r²SCAN-D4": -6.6, "ωB97M(2)": -8.9, "CCSD(T)": -8.9}, "spread_across_methods_in_powers_of_ten": 2.3, "in_ωB97M-V": {"set_by": "the products' parting", "ΔH_kJ_per_mol": 364, "log10_of_the_prefactor_of_exp(−ΔH/RT)_per_s": 19.7}}}, "species": [{"species": "Zr(NMe2)3(OSiH3)", "name": "tris(dimethylamido)(siloxo)zirconium", "formula": "C6H21N3OSiZr", "spin": "singlet", "starts_relaxed": {"by the learned potential": 32, "by DFT, until clearly higher": 2}, "in_PBE0-D3(BJ)": {"bonds_to_the_centre": [{"ligand": "NMe2", "count": 3, "distances_Å": {"Zr–N": 2.035}, "bond_order": 0.98, "relaxed_force_constant_N_per_m": 291, "ligand's_intrinsic_charge_e": -0.32}, {"ligand": "OSiH3", "count": 1, "distances_Å": {"Zr–O": 1.986}, "bond_order": 0.8, "relaxed_force_constant_N_per_m": 295, "ligand's_intrinsic_charge_e": -0.5}], "angles_degrees": {"N–Zr–N": [108], "N–Zr–O": [111]}, "centre's_charge_e": {"intrinsic": 1.45, "Bader": 2.45}, "dipole_moment_D": 1.76, "highest_filled_level_eV": -6.11, "orbital_gap_eV": 5.73, "zero_point_energy_kJ_per_mol": 715.2, "entropy_at_298_K_J_per_mol_K": 617, "strongest_harmonic_infrared_bands_[cm⁻¹,km/mol]": [[970, 715], [982, 404], [1040, 411], [2188, 303], [2969, 663]], "atoms_Å": "Zr 0.000 0.000 0.000; C 2.746 1.242 1.019; N 1.725 0.231 1.055; C 1.944 -0.750 2.091; H 2.535 1.969 0.233; H 2.819 1.785 1.973; H 3.737 0.810 0.818; H 1.976 -0.295 3.091; H 1.139 -1.495 2.104; H 2.885 -1.297 1.944; C 1.351 -2.475 -1.484; N 0.231 -1.613 -1.220; C -0.970 -2.028 -1.904; H 1.605 -2.491 -2.553; H 2.231 -2.134 -0.937; H 1.147 -3.514 -1.185; H -1.280 -3.044 -1.621; H -1.809 -1.361 -1.668; H -0.845 -2.011 -2.997; C -0.147 1.812 -2.610; N -0.225 1.641 -1.184; C -0.617 2.848 -0.496; H 0.136 0.874 -3.091; H 0.600 2.569 -2.888; H -1.108 2.136 -3.036; H 0.108 3.660 -0.647; H -1.599 3.213 -0.828; H -0.688 2.679 0.586; Si -2.839 -0.410 2.185; O -1.556 -0.235 1.212; H -3.371 0.918 2.601; H -3.931 -1.149 1.493; H -2.473 -1.168 3.414"}}, {"species": "Zr(NMe2)2(OSiH3)", "name": "bis(dimethylamido)(siloxo)zirconium", "formula": "C4H15N2OSiZr", "spin": "doublet", "⟨S²⟩_in_ωB97M-V": 0.752, "starts_relaxed": {"by the learned potential": 32, "by DFT, until clearly higher": 3}, "in_PBE0-D3(BJ)": {"bonds_to_the_centre": [{"ligand": "NMe2", "count": 2, "distances_Å": {"Zr–N": 2.029}, "bond_order": 1.03, "relaxed_force_constant_N_per_m": 294, "ligand's_intrinsic_charge_e": -0.31}, {"ligand": "OSiH3", "count": 1, "distances_Å": {"Zr–O": 1.96}, "bond_order": 0.9, "relaxed_force_constant_N_per_m": 317, "ligand's_intrinsic_charge_e": -0.46}], "angles_degrees": {"N–Zr–N": [123], "N–Zr–O": [118, 119]}, "centre's_charge_e": {"intrinsic": 1.07, "Bader": 1.9}, "centre's_intrinsic_spin_population": 1.06, "dipole_moment_D": 1.9, "highest_filled_level_eV": -4.26, "orbital_gap_eV": 3.1, "zero_point_energy_kJ_per_mol": 502.1, "entropy_at_298_K_J_per_mol_K": 532, "strongest_harmonic_infrared_bands_[cm⁻¹,km/mol]": [[967, 752], [983, 243], [1035, 357], [2205, 261], [2978, 422]], "atoms_Å": "Zr 0.000 0.000 0.000; C -1.517 1.566 2.055; N -1.422 1.300 0.638; C -2.400 2.038 -0.118; H -1.355 2.629 2.280; H -0.765 0.998 2.613; H -2.501 1.286 2.455; H -3.424 1.782 0.188; H -2.315 1.825 -1.186; H -2.278 3.122 0.012; C 1.287 -1.390 -2.360; N 0.258 -0.460 -1.959; C -0.489 0.043 -3.083; H 0.865 -2.263 -2.877; H 2.013 -0.921 -3.039; H 1.840 -1.760 -1.492; H -0.988 -0.766 -3.633; H -1.263 0.745 -2.760; H 0.159 0.576 -3.793; Si 1.999 -1.378 2.616; O 1.178 -0.850 1.317; H 1.507 -0.710 3.853; H 1.827 -2.847 2.777; H 3.450 -1.083 2.470"}}, {"species": "NMe2", "name": "dimethylaminyl radical", "formula": "C2H6N", "smiles": "C[N]C", "spin": "doublet", "⟨S²⟩_in_ωB97M-V": 0.754}], "run_times": ["search over shapes, conformers and spins, with the learned potential OrbMol-v2, 3 runs (9 to 33 atoms): 11 to 295 s each on 4 vCPUs (AMD EPYC).", "PBE0-D3(BJ) relaxations and vibrations, in the DFT code (33 atoms): 680 s on 16 vCPUs (AMD EPYC).", "single points in four functionals, with PBE0's charges and bond orders, in the DFT code (33 atoms): 272 s on 16 vCPUs (Intel Xeon).", "PBE0-D3(BJ) relaxations and vibrations, in the DFT code (24 atoms): 1,725 s on 8 vCPUs (AMD EPYC).", "single points in four functionals, with PBE0's charges and bond orders, in the DFT code (24 atoms): 548 s on 8 vCPUs (AMD EPYC).", "PBE0-D3(BJ) relaxations and vibrations, in the DFT code (9 atoms): 16 s on 4 vCPUs (AMD EPYC).", "single points in four functionals, with PBE0's charges and bond orders, in the DFT code (9 atoms): 31 s on 4 vCPUs (AMD EPYC).", "PBE0 single points without and with spin–orbit coupling, in the DFT code (33 atoms): 37 s on 16 vCPUs (AMD EPYC).", "CCSD(T) in a triple-zeta basis, and MP2 in a quadruple-zeta one, in the DFT code, 2 runs (24 to 33 atoms): 55 to 69 s each on one H200.", "PBE0 single points without and with spin–orbit coupling, in the DFT code (24 atoms): 216 s on 8 vCPUs (AMD EPYC).", "PBE0 single points without and with spin–orbit coupling, in the DFT code (9 atoms): 23 s on 4 vCPUs (AMD EPYC).", "CCSD(T) in a triple-zeta basis, and MP2 in a quadruple-zeta one, in the DFT code (9 atoms): 28 s on 8 vCPUs (AMD EPYC).", "PBE0-D3(BJ) single points of the two unrelaxed fragments, in the DFT code (24 atoms): 36 s on 8 vCPUs (AMD EPYC)."]}